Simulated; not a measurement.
{"formula": "As2Se3", "space_group": "P-1", "property": "point defect", "of": {"defect": "interstitial As"}, "method": {"name": "HSE06 supercell at one k-point, with the atoms held where r²SCAN+rVV10 left them after a search in PBEsol, and corrected for its size", "program": "VASP 6.6.1, with our DFT code for the band gap and the permittivities, and pydefect 0.10.1 for the correction"}, "notes": ["Charges from +3 to −1 were calculated, in a supercell of 60 atoms whose images lie 11.0 Å apart. There, at one mean-value k-point, away from Γ, VASP relaxed 22 defect structures with PBEsol, and then, with r²SCAN+rVV10, the best at each charge that the defect held. A relaxation stops, often at its first step in the second functional, once it is predicted to gain under 4 meV more in the first or 8 meV in the second, and that gain is counted. One that runs out of steps may have up to 50 meV left. The size correction (after Kumagai and Oba) uses a static permittivity of 7.2 to 10.2 by axis.", "Each charge's spin was chosen at a k-point that splits degenerate levels, and in PBEsol unless another came close there, so a higher one may be the true one. Only its likeliest places were calculated, so a lower one may have been missed. Only the nearest neighbours are listed, so longer bonds may be left out.", "The remaining notes are on the crystal's structure and ground state.", "The gap in r²SCAN+rVV10 is typically 20 to 30% too narrow, by our tests."], "caution": "Some of these results are doubtful; see the notes after them.", "values": {"host_band_gap_eV": 1.9, "stable_charges": [1, 0, -1], "transition_levels": [{"charges": "+1/0", "above_valence_band_eV": 1.02, "below_conduction_band_eV": 0.88}, {"charges": "0/-1", "above_valence_band_eV": 1.06, "below_conduction_band_eV": 0.84}]}, "structure": {"cell": {"a": 6.063, "b": 9.103, "c": 10.547, "alpha": 102.12, "beta": 102.63, "gamma": 89.73}, "sites": [["As", "2i", 0.0573, 0.1292, 0.1643], ["As", "2i", 0.1786, 0.8173, 0.3373], ["As", "2i", 0.3925, 0.6878, 0.6667], ["As", "2i", 0.3942, 0.3701, 0.8275], ["Se", "2i", 0.0545, 0.2848, 0.8804], ["Se", "2i", 0.0854, 0.0779, 0.3829], ["Se", "2i", 0.2316, 0.3792, 0.2438], ["Se", "2i", 0.2604, 0.4275, 0.6104], ["Se", "2i", 0.3219, 0.7824, 0.8853], ["Se", "2i", 0.4955, 0.881, 0.2551]], "relaxed_in": "r²SCAN+rVV10", "starting_structure": "a guess, made by putting other elements into another crystal's structure, and relaxing or resizing it with learned potentials"}, "ground_state": {"method": "r²SCAN+rVV10", "program": "our DFT code", "energy_above_hull_meV_per_atom": 21, "magnetic_order": "none"}, "notes_on_the_results": {"notes": ["VASP then ran HSE06 on four of the defect's structures and on the perfect cell, with the atoms held. Those are the states that were stable in r²SCAN or might become so, and the hybrid hasn't tested any other charge. The valence-band top is the perfect cell's highest level, moved by r²SCAN's step from its k-point to the true top, and the gap of 1.9 eV is HSE06's by our DFT code.", "As the Fermi level rises through the gap, the defect's charge goes from +1 to 0, then −1. (+1/0) lies 1.02 eV above the valence-band top and 0.88 eV below the conduction-band bottom. (0/−1) lies 1.06 eV above the valence-band top and 0.84 eV below the conduction-band bottom.", "Counting from the valence-band top, the study from r²SCAN+rVV10's energies, in the same gap, has (+1/0) at 0.85 eV; (0/−1) at 0.95 eV.", "At a charge of +1, it has 2 Se at 2.38 to 2.51 Å and 1 As at 2.48 Å, and one As atom has moved 1.1 Å away from it. At a charge of 0, with one unpaired electron and 51% of the atoms' spin on one As, it has 1 Se at 2.35 Å and 1 As at 2.46 Å, and one Se atom has moved 1.5 Å away from it. At a charge of −1, it has 1 Se at 2.38 Å and 1 As at 2.41 Å, and one Se atom has moved 1.6 Å away from it.", "At a charge of +1 and −1 at least one starting structure didn't settle, or rearranged the whole cell, and is left out.", "The charge 0 is stable by only 0.02 eV, which is within this method's error, so it may not be stable at all.", "The remaining notes are on the crystal's structure and ground state.", "The crystal lies 21 meV per atom above another structure of this formula, a measured one (COD 9011471) in space group P2_1/c."], "on_the_method": {"known_error": "This sort of defect wasn't checked systematically, but donors' levels deeper than 0.1 eV were 0.3 eV from measured ones on average, and anion vacancies' 0.5 eV."}}, "run_times": {"this_property": ["Our DFT code, r²SCAN single point (20 atoms, 24 k-points): 25 s on 4 vCPUs (AMD EPYC).", "Our DFT code, r²SCAN single point (20 atoms, 72 k-points): 20 s on 16 vCPUs (AMD EPYC).", "Our DFT code, r²SCAN single point with band energies, 3 runs (20 atoms, 24 k-points): from 15 s (bands at 15 k-points) to 26 s (bands at 84 k-points) on 16 vCPUs (AMD EPYC), summing to 61 s.", "Our DFT code, HSE06 single point with band energies (20 atoms, 30 k-points, bands at 4 k-points): 6.8 min on 32 vCPUs (Intel Xeon).", "Our DFT code, r²SCAN single point with band energies (20 atoms, 45 k-points, bands at 4 k-points): 17 s on 16 vCPUs (Intel Xeon).", "Our DFT code, r²SCAN DFPT Γ-point phonons, permittivity and Born charges with their ground state (20 atoms, 36 k-points, further k-points of its own for the field's response): 4.5 min on 16 vCPUs (Intel Xeon).", "pydefect, finite-size charge corrections, 27 runs: 2 to 3 s each on 4 vCPUs (AMD EPYC), summing to 66 s.", "Its runs, timed or not, include those on the perfect crystal, and the semilocal search for the defect's structures."]}}